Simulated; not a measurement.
{"formula": "Cu2MnInS4", "space_group": "I-42m", "property": "phonon spectrum", "method": {"name": "harmonic phonons by finite displacements in r²SCAN", "program": "The DFT code for the forces and phonopy 4.13 for the interpolation, with our own scripts for the force constants and sums", "known_error": "In our tests on crystals that r²SCAN makes magnetic metals, the highest optical frequency at Γ, without any longitudinal shift, was typically 4% from the measured one and at worst 19% (12 crystals), but it gave a stable ferromagnet (hcp Co) a large imaginary mode in two programs."}, "notes": ["The force constants are from frozen waves at 4 distinct wavevectors, on a superlattice that is at least 10 Å across.", "The electrons are smeared by 0.15 eV, which weakens any anomaly that comes from the Fermi surface.", "The sums over the modes are given whether or not the crystal survives to each temperature, and leave out anharmonicity, thermal expansion, the electrons' part and the spins' part.", "The k-points can move a metal's low modes far: in our tests a denser mesh raised one by half in one metal, and made a large imaginary one real in another.", "An instability that the Fermi surface causes between the calculated wavevectors could be missed, as could a weak one to a uniform strain.", "The Debye temperature is that of a Debye spectrum with the same mean frequency, and can lie far from the usual one, which rests on the sound waves.", "The dispersion's lines are in the reciprocal axes of the conventional cell, and run from Γ up to the wave that doubles the primitive cell. A point with * is interpolated, which is least sure for the lowest branches, and can make a real mode imaginary.", "Wavevectors q are in the reciprocal axes of the conventional cell.", "The remaining notes are on the crystal's structure and ground state.", "Without a U, r²SCAN can turn an insulating sulfide or selenide with moments into a metal, as r²SCAN did GaV₄S₈ in our tests, though most such metals had no gap in HSE06 either.", "r²SCAN can give a metal moments that are too large, or that the real one lacks, and can choose the wrong order."], "caution": "The crystal's structure or ground state is in some doubt; see the notes after the results.", "structure": {"cell": {"a": 5.453, "c": 10.813}, "sites": [["Cu", "4d", 0, 0.5, 0.25], ["Mn", "2a", 0, 0, 0], ["In", "2b", 0, 0, 0.5], ["S", "8i", 0.2402, 0.2402, 0.1353]], "relaxed_in": "r²SCAN", "starting_structure": "a calculated one from the Alexandria database"}, "values": {"has_imaginary_modes": false, "highest_frequency_cm-1": 343, "optical_frequencies_at_gamma_cm-1": [79, 79, 89, 95, 102, 102, 164, 171, 171, 255, 255, 280, 285, 287, 289, 306, 307, 307, 312, 312, 339], "frequencies_at_zone_boundary_cm-1": {"q = (1/2, 0, 1/2)": [53, 69, 73, 76, 85, 86, 102, 104, 126, 146, 160, 162, 254, 263, 269, 276, 276, 290, 296, 301, 304, 319, 329, 330], "q = (1/2, 1/2, 0)": [54, 57, 60, 62, 66, 74, 91, 99, 149, 156, 162, 165, 260, 261, 266, 270, 285, 296, 297, 303, 304, 314, 316, 342], "q = (0, 0, 1)": [59, 59, 68, 68, 78, 79, 93, 93, 122, 133, 178, 178, 256, 256, 262, 271, 294, 298, 298, 305, 307, 307, 309, 331]}, "dispersion_cm-1": {"(ζ, 0, 0)": {"ζ = 0": [0, 0, 0, 79, 79, 89, 95, 102, 102, 164, 171, 171, 255, 255, 280, 285, 287, 289, 306, 307, 307, 312, 312, 339], "ζ = 1/4*": [35, 43, 64, 82, 82, 87, 89, 102, 107, 163, 164, 166, 257, 260, 275, 276, 282, 287, 303, 307, 307, 315, 321, 337], "ζ = 1/2*": [59, 68, 69, 71, 90, 93, 99, 102, 124, 152, 152, 166, 257, 263, 266, 269, 282, 289, 297, 302, 304, 320, 328, 329], "ζ = 3/4*": [62, 64, 73, 75, 76, 86, 93, 96, 129, 137, 167, 174, 251, 259, 269, 273, 287, 292, 298, 300, 302, 311, 325, 328], "ζ = 1": [59, 59, 68, 68, 78, 79, 93, 93, 122, 133, 178, 178, 256, 256, 262, 271, 294, 298, 298, 305, 307, 307, 309, 331]}, "(ζ, ζ, 0)": {"ζ = 0": [0, 0, 0, 79, 79, 89, 95, 102, 102, 164, 171, 171, 255, 255, 280, 285, 287, 289, 306, 307, 307, 312, 312, 339], "ζ = 1/8*": [21, 27, 51, 78, 86, 86, 89, 101, 106, 164, 168, 168, 256, 258, 277, 281, 283, 289, 303, 307, 308, 312, 319, 338], "ζ = 1/4*": [39, 53, 73, 75, 81, 86, 93, 98, 110, 162, 164, 165, 258, 264, 270, 275, 277, 291, 300, 303, 307, 314, 328, 334], "ζ = 3/8*": [50, 62, 68, 70, 75, 77, 81, 103, 133, 159, 162, 166, 260, 263, 268, 269, 280, 295, 299, 301, 305, 315, 321, 340], "ζ = 1/2": [54, 57, 60, 62, 66, 74, 91, 99, 149, 156, 162, 165, 260, 261, 266, 270, 285, 296, 297, 303, 304, 314, 316, 342]}, "(0, 0, ζ)": {"ζ = 0": [0, 0, 0, 79, 79, 89, 95, 102, 102, 164, 171, 171, 255, 255, 280, 285, 287, 289, 306, 307, 307, 312, 312, 339], "ζ = 1/4*": [20, 20, 35, 79, 79, 87, 94, 101, 101, 163, 172, 172, 255, 255, 278, 279, 289, 294, 306, 306, 307, 311, 311, 338], "ζ = 1/2*": [38, 38, 66, 76, 76, 84, 92, 98, 98, 157, 175, 175, 256, 256, 271, 274, 292, 299, 303, 303, 307, 309, 309, 336], "ζ = 3/4*": [52, 52, 72, 72, 79, 79, 95, 95, 104, 146, 177, 177, 256, 256, 264, 272, 293, 300, 300, 303, 308, 308, 308, 332], "ζ = 1": [59, 59, 68, 68, 78, 79, 93, 93, 122, 133, 178, 178, 256, 256, 262, 271, 294, 298, 298, 305, 307, 307, 309, 331]}}, "density_of_states": {"bin_width_cm-1": 20, "percent_of_modes": [0, 1, 5, 13, 13, 3, 2, 6, 8, 0, 0, 0, 5, 14, 9, 15, 7, 0]}, "mean_frequency_cm-1": 197, "mean_frequency_by_element_cm-1": {"Cu": 126, "Mn": 175, "In": 120, "S": 257}, "debye_temperature_of_the_mean_frequency_K": 378, "widest_gap_cm-1": 73, "branch_groups": [{"branches": 12, "range_cm-1": [0, 178], "kinetic_energy_percent": {"Cu": 44, "In": 21, "Mn": 18, "S": 17}}, {"branches": 12, "range_cm-1": [251, 343], "kinetic_energy_percent": {"S": 83}}], "zero_point_energy_meV_per_atom": 36.6, "vibrational_free_energy_meV_per_atom": {"50 K": 36, "100 K": 32, "200 K": 14, "298 K": -14, "600 K": -142, "1000 K": -371}, "vibrational_entropy_J_per_K_mol_atoms": {"50 K": 3.9, "100 K": 11.0, "200 K": 23.1, "298 K": 31.8, "600 K": 48.4, "1000 K": 60.9}, "isochoric_heat_capacity_J_per_K_mol_atoms": {"50 K": 6.9, "100 K": 13.8, "200 K": 20.6, "298 K": 22.8, "600 K": 24.4, "1000 K": 24.7}, "isochoric_specific_heat_at_298_K_J_per_g_K": 0.429, "mean_on_site_force_constant_N_per_m": {"Cu": 75, "Mn": 129, "In": 146, "S": 137}, "rms_displacement_along_one_axis_at_298_K_Å": {"Cu": 0.122, "Mn": 0.108, "In": 0.109, "S": 0.103}, "rms_displacement_along_one_axis_at_0_K_Å": {"Cu": 0.052, "Mn": 0.049, "In": 0.042, "S": 0.052}, "rms_displacement_by_axis_at_298_K_Å": {"Cu": {"c": 0.126, "perpendicular to c": 0.119}, "Mn": {"c": 0.108, "perpendicular to c": 0.108}, "In": {"c": 0.109, "perpendicular to c": 0.108}, "S": {"c": 0.102, "perpendicular to c": 0.104}}}, "ground_state": {"method": "r²SCAN", "program": "dft", "energy_above_hull_meV_per_atom": 7, "magnetic_order": "ferromagnetic"}, "notes_on_the_results": {"notes": ["The zone's boundary is listed only where a wave doubles the cell. The softest mode there has 47% of its kinetic energy on In, 31% on Cu and 21% on S. In moves furthest.", "The forces are those of its calculated ferromagnetic order at 0 K.", "The remaining notes are on the crystal's structure and ground state.", "The Mn ions lie on a symmetry axis and, by a rough count from the net moment, may have their d level partly filled. Uniform strains that split it led to no clearly lower state, but no run started from a Jahn–Teller distortion that alternates from ion to ion. So r²SCAN could have missed a gap that needs such a distortion, or an order of the orbitals or charges."]}, "run_times": {"this_property": ["r²SCAN single point (8 atoms, 600 k-points, spin-polarised): 57 s on 4 vCPUs (AMD EPYC).", "r²SCAN single point, 34 runs (spin-polarised): from 29 s (8 atoms, 600 k-points) to 1.9 min (16 atoms, 300 k-points) on 16 vCPUs (AMD EPYC), summing to 42 min.", "phonopy, phonon spectrum and thermal properties from given force constants (8 atoms): 2 s on 4 vCPUs (AMD EPYC).", "phonopy, phonon density of states from given force constants (8 atoms): 2 s on 4 vCPUs (AMD EPYC).", "phonopy, phonon dispersion from given force constants (8 atoms): 2 s on 4 vCPUs (AMD EPYC).", "Together these used 11 vCPU-hours."]}}